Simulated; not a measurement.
{"formula": "Pd8CuAg2", "space_group": "C2/m", "property": "magnetic ground state among collinear orders", "method": {"name": "r²SCAN", "program": "dft", "known_error": "On metals with no moment on V to Ni or in an f shell in our tests, it told rightly whether a magnet has a net moment or is an antiferromagnet in 4 of 7, gave moments to 7 of 18 that have no magnetic order, and made weak magnets' moments several times too large. Its competing phases and elements may have used any of our builds. Put on one zero, their energies agreed within 0.13 meV per atom in nine of ten, but about one magnetic run in fifty ended in another state."}, "notes": ["The moments are spins alone, and a site's is that within a sphere whose radius is about 0.4 of its atom's shortest bond.", "A label such as Pd1 counts that element's sites, in the structure's order."], "caution": "Some of these results are doubtful; see the notes after them.", "structure": {"cell": {"a": 14.177, "b": 3.877, "c": 6.257, "beta": 105.73}, "sites": [["Pd", "4i", 0.0871, 0, 0.4437], ["Pd", "4i", 0.1789, 0, 0.9093], ["Pd", "4i", 0.3691, 0, 0.8275], ["Pd", "4i", 0.4552, 0, 0.2698], ["Cu", "2a", 0, 0, 0], ["Ag", "4i", 0.2732, 0, 0.363]], "relaxed_in": "r²SCAN", "starting_structure": "a calculated one from the Alexandria database"}, "values": {"magnetic_order": "ferromagnetic", "kind_of_order_is_decided_in_this_method": false, "net_moment_μB_per_formula_unit": 1.32, "magnetisation_T": 0.093, "site_moments_μB": {"Pd1": 0.16, "Pd2": 0.13, "Pd3": 0.2, "Pd4": 0.19}, "spin_polarisation_at_fermi_level_percent": -24, "list_of_orders": [{"order": "parallel spins (0.2 μB on only 2/3 of the Pd)", "energy_meV_per_magnetic_atom": 0}, {"order": "spins opposed in all of the Pd1–Pd3 pairs at 4.07 Å (0.2 μB on only 2/3 of the Pd)", "energy_meV_per_magnetic_atom": 0.6}, {"order": "no moments", "energy_meV_per_magnetic_atom": 1.9}]}, "ground_state": {"method": "r²SCAN", "program": "dft", "energy_above_hull_meV_per_atom": 16}, "notes_on_the_results": {"notes": ["By their coarse meshes of k-points, the list's energies can be several meV off.", "The polarisation is averaged over about 0.1 eV, and is negative since it favours the minority spin.", "The magnetic order is undecided, since the lowest states are too close to rank with confidence. One of them has opposed spins and no net moment, and the values are for another. DFT often gives a metal weak moments that the real one lacks, so this one's may not be real.", "This is the lowest state found from 27 collinear starts. The list's distances and energies, per Pd, are from rougher runs with fewer k-points, on the structure relaxed from parallel spins. With the full k-points, and relaxed only where that promised a gain, the best other state lies 0.4 meV per Pd higher."]}}